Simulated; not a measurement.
{"formula": "Pd2AgSb2", "space_group": "C2/m", "property": "electric field gradients and quadrupole couplings", "method": {"name": "r²SCAN", "program": "our DFT code", "known_error": "In our tests on 74 crystals, 83 quadrupole couplings of various elements lay typically 10% from the measured ones, and within 25% four times in five, though small ones can be far off."}, "notes": ["The gradients are for atoms at rest. Vzz is the tensor's principal value of largest size. A coupling is the size of eQVzz/h, for the isotope's tabulated quadrupole moment Q (Stone, IAEA, INDC(NDS)-0833, 2021).", "Spin–orbit coupling is left out, which can move the gradients at and beside Sb. In our tests it moved some heavy elements' by next to nothing, and Bi's in Bi₂Se₃ by over half.", "The gradient at Pd is what is left of large parts that cancel. In our repeats of gradients over 0.3 × 10²¹ V/m² that passed our other checks, our DFT code's and VASP's sizes differed by over a quarter at 3 of 36 sites of Pd and 12 of 55 of Pt."], "caution": "Some of these results are doubtful; see the notes after them.", "structure": {"cell": {"a": 8.657, "b": 4.319, "c": 5.475, "beta": 95.09}, "sites": [["Pd", "4i", 0.3113, 0, 0.1917], ["Ag", "2a", 0, 0, 0], ["Sb", "4i", 0.364, 0, 0.6931]], "relaxed_in": "r²SCAN", "starting_structure": "a calculated one from the Alexandria database"}, "values": {"sites": {"Pd": {"Vzz_1e21_V_per_m2": 2.36, "asymmetry": 0.69, "isotope": "105Pd", "quadrupole_coupling_size_MHz": 37.6, "highest_NQR_line_MHz": 10.5}, "Ag": {"Vzz_1e21_V_per_m2": 5.92, "asymmetry": 0.81}, "Sb": {"Vzz_1e21_V_per_m2": 6.13, "asymmetry": 0.59, "Vzz_axis": "towards a neighbouring Pd", "isotope": "121Sb", "quadrupole_coupling_size_MHz": 80.5, "highest_NQR_line_MHz": 22.8}}}, "ground_state": {"method": "r²SCAN", "program": "our DFT code", "energy_above_hull_meV_per_atom": 96, "magnetic_order": "none"}, "notes_on_the_results": {"notes": ["By Löwdin's projections, Sb's p orbital along the axis of Vzz holds 1.08 electrons, and the two across it 1.14 each on average. These counts move charge from anions to cations, so they compare only between sites with like neighbours, and to about 0.03 electron. In our tests an imbalance of under 0.2 electron followed the gradient poorly.", "At Pd and Ag, a coarser mesh of k-points may change the gradient by up to a quarter, or by 0.04 × 10²¹ V/m² where it is small.", "Where the asymmetry is near 1, Vzz's sign and axis say little."]}, "run_times": {"this_property": ["Our DFT code, r²SCAN single point with electric field gradients, 2 runs (5 atoms): 15 s (1,920 k-points) and 24 s (4,160 k-points) on 16 vCPUs.", "Our DFT code, r²SCAN single point (5 atoms, 972 k-points): 60 s on 4 vCPUs (Intel Xeon).", "Together these used 14 vCPU-minutes."]}}